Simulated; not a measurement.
{"formula": "Zr2V3Co", "space_group": "Amm2", "property": "electric field gradients and quadrupole couplings", "method": {"name": "r²SCAN", "program": "dft", "known_error": "In our tests on 74 crystals, none a known magnet or with a U, 83 quadrupole couplings lay typically 10% from the measured ones, but small ones can be far off, and in four salts with nearly degenerate d orbitals Fe's Mössbauer splittings were mostly 1.6 to 3 times too large."}, "notes": ["The gradients are for atoms at rest. Vzz is the tensor's principal value of largest size. A coupling is the size of eQVzz/h, for the isotope's tabulated quadrupole moment Q (Stone, IAEA, INDC(NDS)-0833, 2021). A site's number counts its element's sites in the structure's order.", "The gradients are those of the magnetic state, whose order, uneven filling of the orbitals or slight distortion can give a site a gradient or an asymmetry that the structure's symmetry forbids. Where it makes a site's atoms differ, the largest is given. An NQR line leaves out the hyperfine field of that order, which would split it.", "The remaining notes are on the crystal's structure and ground state.", "r²SCAN puts the magnetic metals Cr, Fe and Co too low in energy beside many of their compounds, so one that has been made can seem unstable, most of all where that element is among its competing phases."], "caution": "Some of these results are doubtful; see the notes after them.", "structure": {"cell": {"a": 8.314, "b": 5.245, "c": 8.709}, "sites": [["Zr", "4c", 0.1944, 0, 0], ["Zr", "4c", 0.3224, 0, 0.3325], ["V", "2a", 0, 0, 0.5051], ["V", "2b", 0.5, 0, 0.8579], ["V", "4c", 0.2669, 0, 0.6675], ["V", "4d", 0, 0.2512, 0.2512], ["Co", "4e", 0.5, 0.2498, 0.5884]], "relaxed_in": "r²SCAN", "starting_structure": "a calculated one, made by putting other elements into a structure from the Materials Project or the Crystallography Open Database and relaxing it with the learned potential PET-OMat"}, "values": {"sites": {"Zr1": {"Vzz_1e21_V_per_m2": 2.68, "asymmetry": 0.65, "isotope": "91Zr", "quadrupole_coupling_size_MHz": 11.4, "highest_NQR_line_MHz": 3.2}, "Zr2": {"Vzz_1e21_V_per_m2": -5.18, "asymmetry": 0.83, "isotope": "91Zr", "quadrupole_coupling_size_MHz": 22.1, "highest_NQR_line_MHz": 6.0}, "V1": {"Vzz_1e21_V_per_m2": -1.17, "asymmetry": 0.83, "Vzz_axis": "along a", "isotope": "51V", "quadrupole_coupling_size_MHz": 1.47, "highest_NQR_line_MHz": 0.291}, "V2": {"Vzz_1e21_V_per_m2": 0.75, "asymmetry": 0.19, "Vzz_axis": "along a", "isotope": "51V", "quadrupole_coupling_size_MHz": 0.948, "highest_NQR_line_MHz": 0.202}, "V3": {"Vzz_1e21_V_per_m2": 1.76, "asymmetry": 0.11, "Vzz_axis": "at 81° to its shortest bond (to Co)", "isotope": "51V", "quadrupole_coupling_size_MHz": 2.21, "highest_NQR_line_MHz": 0.473}, "V4": {"Vzz_1e21_V_per_m2": 1.79, "asymmetry": 0.4, "Vzz_axis": "along c", "isotope": "51V", "quadrupole_coupling_size_MHz": 2.25, "highest_NQR_line_MHz": 0.475}, "Co": {"Vzz_1e21_V_per_m2": 1.39, "asymmetry": 0.69, "isotope": "59Co", "quadrupole_coupling_size_MHz": 14.1, "highest_NQR_line_MHz": 2.87}}}, "ground_state": {"method": "r²SCAN", "program": "dft", "energy_above_hull_meV_per_atom": 32, "magnetic_order": "ferrimagnetic", "kind_of_order_is_decided_in_this_method": false}, "notes_on_the_results": {"notes": ["By Löwdin's projections, V1's d orbitals hold 4.02 electrons, and dxy + dx²−y² − (dxz + dyz)/2 − dz² is +0.18, with z along the axis of Vzz; V3's d orbitals hold 3.97 electrons, and dxy + dx²−y² − (dxz + dyz)/2 − dz² is −0.04, with z along the axis of Vzz; V4's d orbitals hold 3.99 electrons, and dxy + dx²−y² − (dxz + dyz)/2 − dz² is −0.05, with z along the axis of Vzz. These counts move charge from anions to cations, so they compare only between sites with like neighbours, and to about 0.03 electron. A positive imbalance makes Vzz more positive, but uneven p orbitals, which aren't counted, often outweigh it.", "At Zr1, Zr2 and Co, a coarser mesh of k-points may change the gradient by up to a quarter, or by 0.04 × 10²¹ V/m² where it is small.", "Where the asymmetry is near 1, Vzz's sign and axis say little.", "The remaining notes are on the crystal's structure and ground state.", "Another structure of this formula, one built by analogy with a form of Zr₂V₃Fe, in space group R-3m, lies 20 meV per atom below the crystal.", "DFT often gives a metal weak moments that the real one lacks, so this one's may not be real."]}, "run_times": {"this_property": ["r²SCAN single point with electric field gradients, 2 runs (12 atoms, spin-polarised): 79 s (500 k-points) and 4.7 min (960 k-points) on 16 vCPUs.", "r²SCAN single point (12 atoms, 480 k-points, spin-polarised): 3.7 min on 16 vCPUs (Intel Xeon).", "Together these used 2.6 vCPU-hours."]}}